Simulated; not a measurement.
{"fragment": "NH3", "formula": "H3N", "covered_by": "NH*, 8 in the cell, or 7.1 a nm²", "face": "Mo(110)", "about": "Part of a network of reactions for the thermal atomic layer deposition of Mo on itself. The slab was cut from the crystal at rev-vdW-DF2's lattice (a = 3.149 Å), and is 6.7 Å thick, with its lowest 50% of atoms held. In rev-vdW-DF2's tests of this slab with Cl, CO and an adatom, a finer k-mesh than the energies' moved an energy of adsorption by up to 0.03 eV (1.5%), a wider cell (where the site was the same) by 0.02 eV (0.8%), and more held layers by 0.02 eV (0.9%), where the percentages are of those energies' mean size. ", "method": "Plane-wave PAW DFT in our DFT code. rev-vdW-DF2 made the structures and vibrations, from starts that learned potentials proposed, and r²SCAN+rVV10, optB88-vdW and RPBE are single points on those structures. optB88-vdW is close kin to rev-vdW-DF2, so their agreement shows little. RPBE has no dispersion, so it binds large fragments too weakly, to the slab and to each other. A star marks what is adsorbed. Energies are electronic, with no zero-point energy unless they say so. PET-MAD ran with D3 dispersion. The slab is Mo64, with its lowest 32 atoms held, in a cell of 1.12 nm² by 22.5 Å, with a dipole correction. Its k-mesh is 2×2 shifted for structures and 3×3 for energies, which are extrapolated from a Gaussian smearing of 0.2 eV. Each energy had a search for lower electronic states. rev-vdW-DF2's also tested for a magnet, and the other methods have spin only where it found one. In a bond or a structure the slab's atoms are marked (s) and the layer's (l), and z is from the slab's highest atom under the layer alone. Atoms count as bonded within 1.22 times the sum of their covalent radii plus 0.1 Å, and hollows of different stacking aren't told apart. Wavenumbers are with the slab held still, so by the reduced mass the stretch of a bond to one of its atoms is too low, by up to about half where that atom is much the lighter. The layer is held still too, so the stretch of a heavy atom's bond to one of its light atoms can be several times too low. The layer's copies are spectators, and whatever the equation names is added to them. Every structure has that same count, which stay whole on the slab but are arranged anew, and its energy is taken against the layer alone, as its own search arranged it, which needn't be the lowest way. What is added can squeeze the spectators into the rest of a small cell, which can cost more than on a wide face at this coverage. Only a metal atom that is added, bare or in a complex, may bond to spectators, and not if one of its ligands is their like. Any other bond to one counts as another species, and so as another step. Whether such a layer would form, or last at a process's temperature, isn't tested here.", "the_layer_alone_in_rev-vdW-DF2": {"copies_by_their_bonds": {"N to 3 Mo": 6, "N to 4 Mo": 2}}, "known_errors": ["Against 9 binding energies of H, O and small molecules on Ru, Rh and Ir, derived from measurements, the mean absolute error was 0.33 eV (29% of the mean size) in rev-vdW-DF2, 0.49 (43%) in r²SCAN+rVV10, 0.33 (29%) in optB88-vdW and 0.29 (25%) in RPBE. In rev-vdW-DF2, all of them were too strong. RPBE's error is mostly that of NH₃ and two alkanes, which it binds too weakly or not at all. In rev-vdW-DF2, 7 differences between them of over 0.2 eV (0.61 on average) were 25% off, and 100% had the right sign. So rev-vdW-DF2 missed our pass mark (0.2 eV and 25%, with differences under 50% off and 85% right in sign). Trends between faces are barely tested. No measured case had a halogen, a precursor or a large ligand, or was on Mo or a compound.", "That check is of clean faces. Among spectators only two values were checked, water's binding among O on Ru and CO's barrier to burning among O on Rh (with 0.44 of a layer, against the measured 0.5), and the mean absolute error was 0.18 eV (20% of the mean size) in rev-vdW-DF2, 0.33 (37%) in r²SCAN+rVV10, 0.18 (21%) in optB88-vdW and 0.27 (30%) in RPBE. These are too few for a pass.", "A lower arrangement may exist. A fragment that is no step's reactant has seldom had such a start.", "Of 161 random states and tops on covered faces, a search twice as long from another seed found one lower by over 0.1 eV for 29 (18%), by 1.12 eV at most, and only a higher one for 25. It found one for 1 of the 2 that had none.", "In 14 random cases with no spin in the narrower cells, VASP's r²SCAN+rVV10 gave the saddles' heights over their two ends within 0.008 eV of this program's on average (1.0% of their mean size), and 0.04 eV at worst."], "search": "The learned potential PET-MAD relaxed 56 starts, and then 32 changes to the lowest. Another learned potential relaxed the lowest again. DFT relaxed 5 of the proposed structures. The given state is from one that was taken from the path of a step.", "reaction": "NH3(g) → NH3*", "its_energy_eV": {"covered": {"rev-vdW-DF2": -0.72, "r²SCAN+rVV10": -0.79, "optB88-vdW": -0.73, "RPBE": -0.2, "range": "0.59 eV, 97% of their mean size (0.07 eV without RPBE)", "signs": "agree"}, "clean": {"rev-vdW-DF2": -1.12, "r²SCAN+rVV10": -1.21, "optB88-vdW": -1.12, "RPBE": -0.67}}, "rise_from_the_clean_face_eV": {"rev-vdW-DF2": 0.4, "r²SCAN+rVV10": 0.42, "optB88-vdW": 0.39, "RPBE": 0.47, "range": "0.08 eV, 19% of their mean size (0.03 eV without RPBE)", "signs": "agree"}, "in_rev-vdW-DF2": {"bonded": "N to 1 Mo", "bonded_on_the_clean_face": "N to 1 Mo", "bonds_to_the_slab_Å": {"N1–Mo(s)": [2.32]}, "own_bonds_Å": {"N1–H2": 1.03, "N1–H3": 1.03, "N1–H4": 1.03}, "bader_charge_e": 0.01, "bader_charges_e": {"N1": -1.07, "H2": 0.36, "H3": 0.36, "H4": 0.36}, "work_function_eV": {"the_layer_alone": 3.29, "with_it": 2.81}, "wavenumbers_cm-1": "106 141 179 298 511 524 1087 1555 1583 3250 3364 3406", "to_the_nearest_spectators_Å": ["N1–N(l) 2.99", "N1–N(l) 3.80", "N1–N(l) 3.81"], "structure_Å": "N1 0.00 0.00 2.17; H2 -0.80 -0.46 2.63; H3 0.84 -0.59 2.30; H4 0.17 0.91 2.62; Mo(s) -0.49 0.34 -0.07; N(l) -2.22 1.56 0.92; N(l) 3.26 1.58 1.03; N(l) -0.41 -3.61 1.03"}, "run_times": ["a search for a fragment's layers with the learned potential PET-MAD (100 atoms): 1,037 s on 16 vCPUs (AMD EPYC).", "anneals by molecular dynamics, and relaxations with a learned potential, and not DFT (80 atoms): 88 s on one shared H100.", "relaxations with a learned potential, and not DFT, 2 runs (80 to 84 atoms): 1 s each on one shared H100.", "rev-vdW-DF2 relaxation of a slab in our DFT code, 10 runs (80 to 84 atoms): 45 to 185 s each on 16 vCPUs (AMD EPYC, Intel Xeon).", "rev-vdW-DF2 single point on a slab in our DFT code, with a search for lower electronic states, 5 runs (80 to 84 atoms): 21 to 548 s each on 16 vCPUs (AMD EPYC, Intel Xeon).", "a search for a fragment's poses with the learned potential PET-MAD (68 atoms): 48 s on 16 vCPUs (AMD EPYC).", "a search for a fragment's poses among spectators with the learned potential PET-MAD (84 atoms): 178 s on 16 vCPUs (Intel Xeon).", "r²SCAN+rVV10 single point on a slab in our DFT code, with a search for lower electronic states, 3 runs (80 to 84 atoms): 154 to 184 s each on 16 vCPUs (AMD EPYC).", "optB88-vdW single point on a slab in our DFT code, with a search for lower electronic states, 3 runs (80 to 84 atoms): 39 to 172 s each on 16 vCPUs (AMD EPYC, Intel Xeon).", "RPBE single point on a slab in our DFT code, with a search for lower electronic states, 3 runs (80 to 84 atoms): 37 to 59 s each on 16 vCPUs (AMD EPYC, Intel Xeon).", "rev-vdW-DF2 force constants of an adsorbate by finite differences in our DFT code (84 atoms): 411 s on 16 vCPUs (AMD EPYC)."]}